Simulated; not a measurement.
{"film": "amorphous In–Ga–Zn oxide (In:Ga:Zn = 4:2:3)", "defect": "one added H", "method": "Plane-wave PAW DFT in VASP 6.6.1, with the potentials In_d, Ga_d_GW, Zn, O and H, at 450 eV, in a periodic amorphous cell of about 72 metal atoms, made self-consistent at the one k-point (¼, ¼, ¼). Each run begins with a rough one in PBEsol, which in a charged cell gives a BRMIX warning, as it starts from neutral atoms. Every run is a single point at a structure that r²SCAN relaxed in our DFT code, in a cell that a learned potential had quenched. A defect's structure is a minimum from a search about one site. It needn't be the lowest there, nor its charge the stable one. The cell has one defect for about 100 O, and a uniform background cancels any charge. Its O are matched to the perfect film's by the least movement, which also names any vacant site, and a distance from the defect is from the nearest of that site and its H. r²SCAN and LAK are meta-GGAs, and HSE06 is a screened hybrid. A quadrupole coupling, as NMR sees it, is C_Q = eQV_zz/h, where V_zz is the largest principal value in size of the electric field gradient at the nucleus, with the atoms at rest and no spin. η is that tensor's asymmetry, from 0 to 1, and near 1 the sign of C_Q means little. Q is 2.85783 for ²H, −25.58 for ¹⁷O, 772 for ¹¹⁵In, 107 for ⁷¹Ga and 122 for ⁶⁷Zn, in mb (Pyykkö, Mol. Phys. 116, 1328, 2018), the last good to 8%. The cores are frozen, so their polarisation is left out. The atoms described are any H, any hydroxyl's O, the nearest metal to any H on metal and, where electrons are trapped, the nearby metal or pair of metals whose spheres gain most s electrons in r²SCAN. Beside an H, those must also match the metals that hold the electrons in our DFT code. If that leaves no O or no metal, the most changed one is added, which is that within 4 Å whose 1s level the defect moves most, up or down. In, Ga and Zn count as bonded to O within 2.65, 2.35 and 2.5 Å, and to H within 2.45, 2.2 and 2.25, and H to O within 1.3.", "film's_making": "The film is modelled by 6 cubic, periodic and stoichiometric cells of 168 atoms, with no surface and no hydrogen of their own. A learned potential cooled each from a melt, at 10 K/ps from 1,900 to 700 K, at no pressure. 2 more of this film's cells were dropped for beginning to crystallise. r²SCAN relaxed the cells to zero pressure, though a cube keeps a shear stress of about 1 GPa, and aged them: it put a vacancy (neutral, and +2) or a proton at each O, or a hydride beside each metal atom, relaxed, undid that and relaxed again, and kept any form that was over 0.04 eV lower with no O–O or metal–metal bond. A wider search can still find lower ones. A sputtered or ALD film isn't made so, and its structure may differ.", "known_errors": "Against PySCF's r²SCAN with all electrons in 11 small molecules, the gradients at In, Ga and Zn were on average 10 to 12% too small with the usual potentials, and 2 to 4% with semicore ones, which free the next s and p shells. With either they were about 4% too small at O, and 3% too large at H. In four cells of amorphous InGaZnO₄, semicore potentials raised In's by 10%, Ga's by 9% and Zn's by 4%. No value here is corrected for that. In five defects' cells with the usual potentials, a cutoff of 600 eV or four k-points moved an element's in r²SCAN by under 1% on average. No larger cell was tried, and no second code has repeated a film.", "lab_check": "Against seven measured couplings of Zn, Ga and O in crystalline oxides and hydroxides, r²SCAN's median miss was 20%, which misses our bar of 15%, LAK's 20% and HSE06's 18%. r²SCAN's were 20 to 26% too small at three Ga, 43% at the one Zn, and up to 17% too large at three O. With semicore potentials, which we tried afterwards, its median miss was 18%. We found none at In or H, or in a film.", "series": "Quadrupole couplings: added H atoms in amorphous In–Ga–Zn oxide (In:Ga:Zn = 4:2:3)", "cell": {"name": "cell 1, site 121", "atoms_with_no_defect": "In32 Ga16 Zn24 O96", "side_Å": 12.83, "film's_density_g/cm³": 6.04}, "charge": "−1", "hydrogen_is": "H on metal", "atoms_within_4_Å_of_the_defect_or_described_below,_by_their_numbers_in_this_cell,_xyz_in_Å": "H 168: 0.00 0.00 0.00; Zn 66: 0.95 1.23 0.41; Zn 62: -1.30 1.29 -0.83; O 135: 0.09 0.75 -2.21; Ga 46: 0.28 -1.05 -2.25; O 158: 1.46 0.39 2.11; O 161: 0.03 -2.40 1.19; O 98: -0.92 2.42 0.75; O 92: -2.72 0.06 -0.41; O 121: 1.67 -1.91 -1.28; O 115: -1.38 -1.85 -1.90; In 29: -1.69 -2.73 0.05; O 96: -1.44 0.05 2.90; In 20: 0.29 -1.24 2.99; O 116: 1.90 2.73 -0.37; Ga 37: 3.26 -0.85 -1.16; O 124: 3.56 0.46 0.16; Zn 55: -2.87 -0.84 2.28; In 12: 1.72 -3.39 0.51; Ga 40: -3.16 -0.97 -1.99; In 6: -1.74 2.12 2.78; In 15: 3.31 -0.64 2.05", "about_this_form": ["This form came from a search for H on metal, which usually isn't the lowest at this charge: in r²SCAN a hydroxyl beside a metal–metal bond is often lower."], "nuclei": [{"nucleus": "²H of atom 168", "is": "an H on metal", "neighbours_(and_how_many_O_each_metal_has)": "Zn at 1.61 Å (3 O), Zn at 2.01 Å (4 O); nearest O at 2.33 and 2.59 Å", "C_Q_MHz": {"r²SCAN": 0.049, "LAK": 0.051, "HSE06": 0.051}, "η": {"r²SCAN": 0.24, "LAK": 0.25, "HSE06": 0.26}}, {"nucleus": "¹⁷O of atom 135", "is": "the most changed O within 4 Å", "neighbours_(and_how_many_O_each_metal_has)": "Ga at 1.81 Å (4 O), Zn at 2.03 Å (4 O), In at 2.04 Å (6 O)", "from_the_defect_Å": 2.33, "in_the_perfect_film": "Ga at 1.84 Å (4 O), Zn at 2.04 Å (4 O), Zn at 2.18 Å (4 O), In at 2.28 Å (6 O)", "moved_from_there_Å": 0.54, "in_the_perfect_film_in_r²SCAN": {"C_Q_MHz": 4.19, "η": 0.48}, "C_Q_MHz": {"r²SCAN": -3.59, "LAK": -3.47, "HSE06": -3.77}, "η": {"r²SCAN": 0.81, "LAK": 0.74, "HSE06": 0.79}}, {"nucleus": "⁶⁷Zn of atom 66", "is": "the nearest metal to an H on metal", "neighbours": "O at 1.94, 1.96 and 2.24 Å; H at 1.61 Å; nearest metal Zn at 2.57 Å", "from_the_defect_Å": 1.61, "in_the_perfect_film": "O at 1.92, 1.93, 2.10 and 2.18 Å; nearest metal Zn at 2.74 Å", "moved_from_there_Å": 0.23, "in_the_perfect_film_in_r²SCAN": {"C_Q_MHz": -24.5, "η": 0.74}, "C_Q_MHz": {"r²SCAN": 33.2, "LAK": 34.0, "HSE06": 34.3}, "η": {"r²SCAN": 0.64, "LAK": 0.64, "HSE06": 0.67}}], "other_atoms_within_4_Å": {"columns": "the atom (and its neighbours), its distance from the defect in Å, C_Q in MHz in the perfect film in r²SCAN, the same here in r²SCAN, LAK and HSE06, and η here in r²SCAN", "rows": ["Zn 62 (4 O and 1 H, was 4 O) 2.01 19.3 11.6 11.5 11.4 0.28", "Ga 46 (4 O) 2.49 -17.9 -17.8 -17.8 -18.5 0.86", "O 158 (In2Zn2) 2.59 -2.02 -1.77 -1.73 1.84 0.91", "O 161 (In3) 2.68 6.19 6.71 6.29 6.99 0.12", "O 98 (In2Zn2) 2.70 1.75 2.70 2.49 2.93 0.37", "O 92 (InGaZn) 2.75 -2.15 -2.75 -2.60 -2.93 0.75", "O 121 (In2Ga2) 2.85 3.27 3.29 3.17 3.34 0.57", "O 115 (InGa2Zn) 2.98 2.96 3.02 2.92 3.13 0.66", "In 29 (5 O) 3.22 -150 -133 -133 -141 0.58", "O 96 (In2Zn) 3.24 5.70 5.71 5.26 5.97 0.46", "In 20 (6 O) 3.24 175 108 107 114 0.76", "O 116 (InGaZn) 3.35 5.57 5.81 5.46 6.03 0.43", "Ga 37 (5 O) 3.56 4.6 -6.0 -6.0 -6.2 0.96", "O 124 (InGa2) 3.60 -4.77 -4.92 -4.78 -5.03 0.65", "Zn 55 (3 O) 3.77 51.3 50.9 51.6 52.1 0.80", "In 12 (5 O) 3.84 78 89 88 93 0.93", "Ga 40 (6 O, was 5 O) 3.86 21.6 20.2 20.5 20.8 0.06", "In 6 (6 O) 3.90 -289 -253 -252 -269 0.20", "In 15 (5 O, was 6 O) 3.95 -212 -214 -212 -225 0.28"]}, "run_times": ["r²SCAN ground state, with core levels and field gradients, in VASP, 2 runs (168 to 169 atoms): 425 to 963 s each on 16 vCPUs (AMD EPYC, Intel Xeon).", "LAK ground state, with core levels and field gradients, in VASP (169 atoms): 964 s on 16 vCPUs (Intel Xeon).", "HSE06 ground state, with core levels and field gradients, in VASP (169 atoms): 3,073 s on 16 vCPUs (Intel Xeon)."]}